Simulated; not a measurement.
{"material": "amorphous Si₉₂O₈ at 2.261 g/cm³", "nominal_atomic_percent": {"O": 8.0, "Si": 92.0}, "how_its_cells_were_made": "Learned potentials (NEPs) cooled 6 melts of about 100 atoms (starting temperature 2400 to 2700 K) at 4.3 to 300 K/ps, at the stated density. Of several coolings of each, the amorphous one of lowest energy was annealed by the learned potential PET-MAD. The amorphous ones were 5 from NEP89 and 1 from the NEP fitted to PBEsol. VASP, in r²SCAN+rVV10 without spin, then relaxed each glass's atoms at 0 K. Springs hindered gas molecules from forming while it was hot. The density is an input. So fast a quench leaves far more dangling bonds than a real film has, and the composition may really crystallise or unmix.", "cell": "Number 3 of 6. One cell's values scatter about the glass's.", "atoms_in_the_cell": {"O": 8, "Si": 92}, "structure": {"method": "A learned potential's quench, last relaxed in r²SCAN+rVV10 by our DFT code.", "cubic_cell_side_angstrom": 12.582, "positions_angstrom": {"O": [[10.63, 4.21, 8.39], [0.94, 7.59, 7.69], [3.64, 11.46, 12.49], [4.29, 11.3, 2.55], [12.28, 10.85, 1.26], [2.48, 5.46, 7.3], [11.11, 8.87, 8.05], [9.9, 7.17, 6.1]], "Si": [[1.03, 6.13, 1.87], [3.89, 7.62, 9.5], [9.95, 10.0, 8.47], [4.58, 8.43, 0.8], [11.26, 8.84, 3.44], [9.93, 11.98, 11.69], [10.14, 7.95, 1.52], [9.81, 7.43, 4.47], [8.97, 0.51, 9.75], [4.83, 6.47, 4.61], [1.5, 1.93, 1.36], [10.11, 12.3, 7.8], [12.0, 4.78, 2.97], [4.5, 9.77, 8.71], [1.41, 0.31, 2.96], [11.08, 10.96, 4.48], [9.76, 0.03, 1.4], [4.79, 10.0, 6.39], [7.05, 9.81, 5.68], [7.52, 3.83, 4.33], [8.85, 2.67, 10.68], [3.53, 8.15, 5.71], [8.46, 2.57, 6.17], [6.46, 1.8, 7.11], [11.06, 2.55, 12.37], [2.51, 7.07, 7.58], [0.02, 7.82, 10.82], [5.79, 6.18, 9.68], [6.67, 1.47, 0.2], [0.66, 0.83, 5.06], [10.29, 4.43, 10.0], [7.82, 9.38, 7.9], [9.08, 6.38, 10.64], [2.45, 11.58, 11.36], [4.63, 10.8, 1.03], [6.48, 10.73, 9.32], [7.79, 7.11, 8.73], [8.7, 6.21, 6.77], [7.36, 10.21, 11.4], [0.85, 8.2, 2.98], [1.3, 0.94, 11.85], [12.15, 0.14, 8.81], [3.06, 11.41, 3.64], [0.61, 9.52, 1.15], [7.64, 8.12, 4.11], [0.56, 11.05, 5.74], [10.47, 7.95, 11.75], [3.18, 0.78, 7.76], [4.88, 6.58, 2.25], [5.36, 2.89, 1.48], [3.9, 12.14, 5.74], [1.36, 2.77, 10.38], [9.48, 0.47, 5.53], [11.65, 3.87, 5.22], [8.85, 2.22, 0.86], [2.05, 9.51, 4.5], [8.02, 8.87, 1.92], [8.09, 11.24, 2.34], [6.99, 6.16, 11.76], [9.62, 9.9, 10.85], [5.46, 2.76, 3.85], [7.06, 6.05, 5.1], [7.61, 11.89, 4.6], [0.86, 10.85, 8.17], [6.42, 5.03, 1.21], [6.73, 8.33, 0.02], [4.91, 3.95, 9.85], [12.27, 4.24, 11.27], [8.42, 4.23, 2.2], [2.95, 4.25, 11.2], [3.8, 4.37, 4.42], [0.94, 2.85, 6.23], [1.09, 1.8, 8.26], [3.21, 3.42, 0.82], [1.34, 6.09, 11.94], [4.45, 2.81, 7.82], [6.72, 0.51, 9.09], [11.85, 11.97, 2.44], [11.89, 2.62, 2.05], [11.76, 0.59, 11.13], [9.99, 5.89, 2.66], [11.17, 1.72, 4.29], [9.92, 4.23, 6.89], [0.07, 8.65, 8.59], [3.03, 5.14, 2.35], [3.04, 7.82, 11.73], [6.7, 11.72, 0.53], [5.78, 0.75, 5.1], [1.44, 9.49, 11.63], [2.9, 4.06, 6.51], [6.46, 2.32, 10.61], [2.95, 11.44, 9.07]]}}, "density": {"method": "It's an input.", "g_per_cm3": 2.26}, "pressure": {"method": "The static pressure at that density, in r²SCAN+rVV10 by our DFT code.", "known_error": "It was within 1.5 GPa of VASP's in 19 films. It depends on the quench, and isn't a prediction of a deposited film's stress.", "gpa": -0.1}, "thermal_conductivity": {"method": "Calculated by the harmonic theory of Allen and Feldman, in r²SCAN+rVV10 without spin, by our plane-wave PAW DFT code. That relaxed the cell's atoms again at its volume, to 0.003 eV/Å, and found its force constants by perturbation theory, at 500 eV and the k-point (¼, ¼, ¼). They were interpolated to 4×4×4 wavevectors, with the long-ranged forces of the Born charges. A mode's diffusivity sums its couplings to the others by the heat flux, and we gave that sum's delta function a Gaussian's standard deviation of 1.1 meV, which is four spacings of the lower half of the modes. The modes have Bose–Einstein statistics, and the structure is frozen at every temperature. Anharmonicity, the long free paths of sound waves, any electrons' heat and a film's interfaces are left out.", "known_error": "It failed its check, and can read far too low. For 17 films of silicon nitride, silicon and carbon at room temperature, it gave a median 0.7 of the measured value, and 0.4 to 1.0 for eight in ten. It told them apart no better than one constant does. Hydrogenated silicon came out at a third of the measured value, and a bulk diamond-like carbon at under a tenth. Three carbon films read 0.8 to 1.5 at room temperature, and 0.4 to 0.9 at 100 K.", "cautions": ["Some of these results are doubtful; see the notes after them."], "at_300_k_w_per_m_k": 0.756, "along_x_y_and_z_at_300_k_w_per_m_k": [0.691, 0.773, 0.803], "by_temperature_w_per_m_k": {"100 K": 0.449, "150 K": 0.594, "200 K": 0.677, "250 K": 0.725, "300 K": 0.756, "400 K": 0.789, "500 K": 0.806, "600 K": 0.815}, "notes_on_the_results": {"cautions": ["In this cell, halving or doubling the Gaussian changes the value at 100 K by 13%."]}}, "dielectric_response": {"method": "Perturbation theory in r²SCAN+rVV10 by our DFT code, on a shifted 2×2×2 mesh, with the ions' part from the harmonic modes at Γ. One soft mode can dominate that part in a cell.", "known_error": "These weren't checked against measurements, and defect levels in a quenched cell's gap can inflate them. In 16 cells the electronic constant was a median 7% above that of a method in VASP, and the static one 11%.", "electronic_dielectric_constant": 14.8, "static_dielectric_constant": 16.2, "mean_born_charges_e": {"O": -2.93, "Si": 0.25}}, "run_times": ["r²SCAN+rVV10 relaxation, perturbation theory with a field and Allen–Feldman sums in our DFT code (100 atoms): 1,753 s on 16 vCPUs (AMD EPYC)."]}